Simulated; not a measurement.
{"formula": "SrFeTeO6", "space_group": "C2", "property": "surface energy and band edges", "of": {"face": "(0 0 1)", "terminations": ["half a plane of Sr, with O at 1.53 Å beneath it as cut", "half a plane of Sr, with O at 1.53 Å beneath it as cut"]}, "method": {"name": "r²SCAN on a slab, with HSE06 for the band edges that are marked so", "program": "dft", "known_error": "Magnets with a gap are untested, and on ten faces of other crystals ionisation energies were on average 0.8 eV too low in r²SCAN and 0.4 eV off in HSE06, and up to 1.7 and 1.1 too low."}, "notes": ["The slab was started in the crystal's magnetic order, and no other was tried at the face.", "The moments are sizes, for each element's outermost atoms, however deep those lie. Each is within a sphere whose radius is about 0.4 of its atom's shortest bond, so a change in that bond at the face changes the value by that alone.", "The cut leaves half of one plane on each side, and a face that ends in a whole plane can have very different values.", "The cut breaks 13.2 Sr–O (2.52 to 2.55 Å) bonds per nm², for the two new faces together.", "The slab's two sides end in the same planes, but their atoms may lie differently, so its energy and stress are their means, and any pair of numbers has one for each.", "The slab's atoms weren't shaken in DFT, so any distortion that orders the orbitals at the face may have been missed. In our tests with a U on six faces whose ions have a choice of orbitals, shaking lowered two surface energies, by 12 and 23%.", "The slab is bare and stoichiometric. A learned potential (PET-OMat) chose its cut and starting positions, from which r²SCAN relaxed it, with its middle held. A reconstruction may have been missed.", "The values leave out spin–orbit coupling.", "The remaining notes are on the crystal's structure and ground state.", "r²SCAN can choose the wrong magnetic order, or give one to a crystal that really has none."], "caution": "Some of these results are doubtful; see the notes after them.", "values": {"mean_surface_energy_J_per_m2": 0.94, "ionisation_energy_eV": [3.63, 3.63], "electron_affinity_eV": [2.76, 2.77], "ionisation_energy_hse06_eV": [4.79, 4.8], "electron_affinity_hse06_eV": [2.75, 2.75], "mean_tensile_surface_stress_averaged_over_directions_N_per_m": -1.0, "outer_atoms_move_out_from_slab_middle_A": [{"Sr": -0.46}, {"Sr": -0.46}], "moment_within_spheres_of_topmost_atoms_μB": [{"Fe": 3.06}, {"Fe": 3.06}], "their_moment_within_spheres_in_the_crystal_μB": [{"Fe": 3.12}, {"Fe": 3.12}]}, "structure": {"cell": {"a": 5.256, "b": 8.669, "c": 5.403, "beta": 91.94}, "sites": [["Sr", "2a", 0, 0, 0], ["Fe", "2b", 0, 0.6732, 0.5], ["Te", "2b", 0, 0.3341, 0.5], ["O", "4c", 0.1165, 0.5109, 0.6976], ["O", "4c", 0.1808, 0.1992, 0.7161], ["O", "4c", 0.1906, 0.8176, 0.6874]], "relaxed_in": "r²SCAN", "starting_structure": "a calculated one from the Open Quantum Materials Database", "slab": {"atoms": 108, "thickness_A": 16.2, "surface_cell": {"a": 10.14, "b": 10.14, "gamma": 62.5}}}, "ground_state": {"method": "r²SCAN", "program": "dft", "energy_above_hull_meV_per_atom": 0, "magnetic_order": "antiferromagnetic"}, "notes_on_the_results": {"notes": ["In r²SCAN+U (U = 2.5 eV on Fe) the crystal has a gap of 0.49 eV. Here it's relaxed and cut without the U, which our slabs keep only for closed shells, or for magnets with a clear gap. The slab's d or f electrons may still have settled in other orbitals than the crystal's, which isn't checked directly.", "The remaining notes are on the crystal's structure and ground state.", "Without a U, the gap in r²SCAN of a compound with moments on an open d shell can be several times too narrow."]}, "run_times": {"this_property": ["The learned potential PET-OMat, first guess at the structure, which DFT may not use (18 atoms): 10 s on 4 vCPUs (AMD EPYC).", "The learned potential PET-OMat, screening and relaxations of candidate slabs, 6 runs: from 86 s (at most 96 atoms, 1 face) to 9.0 min (at most 96 atoms, 13 faces) on 16 vCPUs (AMD EPYC), summing to 23 min.", "r²SCAN single point, 36 runs (spin-polarised): from 23 s (18 atoms, 144 k-points) to 45 min (108 atoms, 48 k-points, cell with vacuum) on 16 vCPUs, summing to 3.6 h.", "r²SCAN single point, 2 runs (18 atoms, 120 k-points, spin-polarised): 55 to 73 s each on 4 vCPUs (Intel Xeon 6975P-C).", "r²SCAN single point, 2 runs (spin-polarised): 3 s (18 atoms, 120 k-points) and 6 s (72 atoms, 12 k-points, cell with vacuum) on one H100 GPU.", "r²SCAN relaxation in a fixed cell, 9 runs (spin-polarised, cell with vacuum): from 82 s (72 atoms, 9 k-points, 5 steps) to 6.8 min (54 atoms, 56 k-points, 8 steps) on 16 vCPUs (AMD EPYC), summing to 41 min.", "r²SCAN single point with band energies, 4 runs (spin-polarised): from 19 s (18 atoms, 72 k-points, bands at 1 k-point) to 6.4 min (108 atoms, 12 k-points, bands at 17 k-points, cell with vacuum) on 16 vCPUs, summing to 18 min.", "r²SCAN single point with band energies (18 atoms, 32 k-points, bands at 1 k-point, spin-polarised): 23 s on 4 vCPUs (Intel Xeon).", "HSE06 single point with band energies (18 atoms, 32 k-points, bands at 3 k-points, spin-polarised): 63 s on 16 vCPUs (Intel Xeon).", "HSE06 single point, 3 runs (72 atoms, spin-polarised, cell with vacuum): from 4.1 min (4 k-points) to 16 min (6 k-points) on 16 vCPUs, summing to 27 min.", "HSE06 single point (36 atoms, 16 k-points, spin-polarised, cell with vacuum): 2.4 h on 16 vCPUs (AMD EPYC).", "Together these used 126 vCPU-hours and 9 s of an H100.", "These runs were for 9 cuts of its faces together."]}}